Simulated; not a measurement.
{"property": "capture of carriers at a defect's level", "host": "silicon", "formula": "Si", "space_group": "Fd-3m", "defect": "an interstitial Zn", "symbol": "Zn_i", "level": "(+1/0)", "series": ["Capture at the levels of Zn_i in silicon", "Capture at the (+1/0) level of Zn_i in silicon, alone and with a neighbouring defect", "Capture at the (+1/0) level of interstitials in silicon", "Capture at the (+1/0) level of interstitial Zn, in several hosts"], "method": "Every value is calculated by DFT, and not measured, in our plane-wave PAW DFT code. Each is under its method's name: the screened hybrid HSE06; DD-r²SCAN, which is r²SCAN with a share of 1/ε∞ = 0.089 of unscreened exact exchange; the middle-range hybrid HISS; or plain r²SCAN, whose gap is too narrow. The cell has 216 sites, on r²SCAN's lattice, with a shifted 2×2×2 k-mesh and smooth cutoffs centred on 300 eV (HSE06 and HISS) and 360 eV (DD-r²SCAN and r²SCAN). Each charge's start came from a search of many sites, shapes and spins in r²SCAN and HSE06. HSE06 relaxed those starts. To find two states that a downhill path joins, one charge's structure is then given the other charge and relaxed. Each method relaxed both states at those spins, and followed each along the line through the minima, with closed shells kept unpolarised. Lower electronic states were searched for at both minima's structures, and not at the other points. The points take a looser SCF tolerance than the default, which moved a test's energy by under 0.2 meV. Where the carrier leaves its orbital on the defect, the difference of the two curves is extended as a straight line. Levels have Kumagai and Oba's correction (Phys. Rev. B 89, 195205), and count from that method's own band edges. Cross-sections follow Alkauskas, Yan and Van de Walle (Phys. Rev. B 90, 075202), on each method's anharmonic curves. All take HSE06's electron–phonon coupling with the bands within 26 meV of the edge, uncorrected for the cell's charge, and a point charge's Sommerfeld factor at HSE06's harmonic mean mass. That analysis is by our own code. There is no spin–orbit coupling, dispersion term, vibrational entropy or narrowing of the gap by vibrations.", "lab_check": {"result": "This kind missed most of the marks that were set before it was compared with measurements. Only its levels passed. The figures are HSE06's, mostly for Si, Ge and GaN, and no gate oxide or silicon nitride was checked.", "levels": "Passed in HSE06 and DD-r²SCAN, and missed in the other two. 55 of 57 were found, and missed by 0.13 eV on average (10% of the gap), and by up to 0.67. DD-r²SCAN's missed by 0.13, HISS's by 0.18 and r²SCAN's by 0.28. Differences within a host missed by 0.14 eV, which is 90% of their mean size, though those over 0.2 eV had the right sign in 93% of pairs. The only three in oxides (Ga₂O₃ and ZnO) were all about 0.4 eV too shallow (34 to 71% of their depth). HSE06's gaps of GaN and AlN are 8% too narrow, and the other hybrids' 5 to 16% too wide. Oxides' gaps may be further off.", "relaxation_energies": "Missed. 20 were too large by 0.17 eV on average (53% of the measured mean), as an offset and not a factor, and the other hybrids' were larger still. In GaN about 0.07 eV of that comes from how the measured ones are defined. Changes within a host were good to 28%, and those over 0.1 eV had the right sign in 96% of pairs. Ten phonon energies were 37% too low, largely as they leave out the ions beyond the cell.", "light": "Missed. All 16 energies were too low, by 0.45 eV on average (17%; DD-r²SCAN's missed by 12% and HISS's by 11%) and by up to 1.3 in ZnO, though changes over 0.2 eV within a host all had the right sign. Ten widths in GaN were within 11% on average, but their order was unreliable.", "cross_sections": "Missed badly. 30 of 44 got a value. The 16 that release under three times their relaxation energy were off by a median factor of 10, and by up to 10⁵. The other 14 were off by a median factor of about 6,000, and by up to 10¹⁰ or more, nearly all too low, as were all 7 at attractive centres.", "barriers": "Missed. The cross-sections' own had a value for only 11, which missed by 0.02 eV on average, or as much as their size. Of the 16 classical barriers on the curves, 8 were under 0.1 eV, and the rest were 0.12 to 2.3 eV. So a high barrier or a small cross-section here doesn't show that the real capture is slow."}, "known_error": "A random sample, of 69 levels of 25 defects, was repeated in HSE06 in a cell about twice as large, at one k-point. In gaps over 2 eV the levels moved by 0.3% of the gap on average, the relaxation energies by 1.5% of their mean and the barriers by 5% of theirs. In narrower gaps those were 1.3%, 7% and 27%, the last mostly in a few cases. Cross-sections typically moved under twofold, but at worst by over 10⁵ (in Ge). By the later, fuller set of those repeats, about one in nine distances between the minima, and one in seven Huang–Rhys factors, moved by 10% or more. Searching 26 crossings in all coordinates changed their barriers by about 20% of their mean, and lowered 5 by over 0.1 eV. In a small cell, VASP's HSE06 repeated 172 sums of the two relaxation energies to 0.3% of their mean in the wider gaps, and to 0.5% in the narrower. In one more it ended in another electronic state, and was 55% higher. A barrier that rests on an extended curve is rough. Searching 47 defects again, with three times the random moves, found a state that was over 0.1 eV lower at 5 of their 154 stable charges (3%), all in oxides.", "definitions": "Q is the mass-weighted distance along the straight line from the higher charge's minimum (x = 0) to the lower's (x = 1). A charge's relaxation energy is its energy at the other's structure above its own minimum. Its phonon energy is from the cell's curvature along Q about that minimum, and its Huang–Rhys factor counts the phonons in its relaxation. A barrier on the curves is the least classical energy at which the two states meet, with the carrier at its band's edge. Tunnelling or a crossing off the line can make a real activation energy far lower, and a repulsive centre's field adds to it. Marcus's is (released − λ)²/4λ, for the mean relaxation energy λ, where the two are within twofold. A capture is inverted if it releases more than the final charge's relaxation energy. Light's energies are vertical ones, between the level and that band's edge. They're given where they lie in the gap and both charges keep the carrier on the defect, and don't show that it glows. A width is at half height, for a Gaussian. It takes one vibration along the line for all those in the cell, and so is narrower than they would give wherever soft and stiff ones both take part. A cross-section is for direct capture by many phonons alone, into one final structure, and is the coefficient over √(3kT/m), with the density-of-states mass. It leaves out capture through excited or hydrogen-like states, other vibrations, Auger capture and light, so a real one can be far larger. The carrier is taken to be in its band, though many oxides trap holes by themselves. A host's atom between the sites, with an empty site beside it, has sometimes just swung aside by about 1 Å, with its bonds whole. A small v is a vacancy.", "band_gap_eV": {"HSE06": 1.14, "DD-r²SCAN": 1.15, "HISS": 1.42, "r²SCAN": 0.77}, "level_above_valence_band_eV": {"HSE06": 0.72, "DD-r²SCAN": 0.66, "HISS": 0.97, "r²SCAN": 0.39}, "distance_between_the_minima_u½Å": {"HSE06": 0.27, "DD-r²SCAN": 0.27, "HISS": 0.26, "r²SCAN": 0.26}, "longest_move_of_an_atom_Å": {"HSE06": 0.01, "DD-r²SCAN": 0.01, "HISS": 0.01, "r²SCAN": 0.01}, "states": [{"charge": 1, "net_spin_μB": 1, "structure_in_HSE06": "One Zn lies between the sites, with 10 Si at 2.47 to 2.76 Å.", "relaxation_energy_eV": {"HSE06": 0.01, "DD-r²SCAN": 0.01, "HISS": 0.01, "r²SCAN": 0.01}, "phonon_energy_meV": {"HSE06": 34, "DD-r²SCAN": 35, "HISS": 36, "r²SCAN": 34}, "Huang_Rhys_factor": {"HSE06": 0.29, "DD-r²SCAN": 0.3, "HISS": 0.29, "r²SCAN": 0.28}}, {"charge": 0, "net_spin_μB": 0, "structure_in_HSE06": "One Zn lies between the sites, with 10 Si at 2.46 to 2.76 Å.", "relaxation_energy_eV": {"HSE06": 0.01, "DD-r²SCAN": 0.01, "HISS": 0.01, "r²SCAN": 0.01}, "phonon_energy_meV": {"HSE06": 34, "DD-r²SCAN": 35, "HISS": 36, "r²SCAN": 34}, "Huang_Rhys_factor": {"HSE06": 0.29, "DD-r²SCAN": 0.3, "HISS": 0.29, "r²SCAN": 0.28}}], "electron_capture": {"reaction": "Zn_i(+1) + e⁻ → Zn_i(0)", "centre": "attractive", "energy_released_eV": {"HSE06": 0.42, "DD-r²SCAN": 0.48, "HISS": 0.45, "r²SCAN": 0.38}, "barrier_on_the_curves_eV": {"HSE06": "over 2.5", "DD-r²SCAN": "over 2.5", "HISS": "over 2.5", "r²SCAN": "over 2.5"}, "Marcus's_barrier_eV": {"HSE06": "over 2.5", "DD-r²SCAN": "over 2.5", "HISS": "over 2.5", "r²SCAN": "over 2.5"}, "emitted_light_eV": {"HSE06": 0.41, "DD-r²SCAN": 0.47, "HISS": 0.44, "r²SCAN": 0.37}, "its_width_at_0_K_eV": {"HSE06": 0.04, "DD-r²SCAN": 0.04, "HISS": 0.04, "r²SCAN": 0.04}, "absorbed_light_that_frees_the_carrier_eV": {"HSE06": 0.43, "DD-r²SCAN": 0.49, "HISS": 0.46, "r²SCAN": 0.39}, "doubts_on_the_cross_section": "In HSE06 the capture releases over three times its relaxation energy, where one vibration gives far too little, and other routes usually take over. An attractive centre often captures much faster through its hydrogen-like states.", "direct_multiphonon_cross_section_at_300_K_cm²": {"HSE06": "under 1e-24", "DD-r²SCAN": "under 1e-24", "HISS": "under 1e-24", "r²SCAN": "under 1e-24"}, "in_HSE06": {"coupling_eV_per_u½Å": 0.023, "coupling_taken_at": "Zn_i(0)", "Sommerfeld_factor_at_300_K": 7.4}}, "hole_capture": {"reaction": "Zn_i(0) + h⁺ → Zn_i(+1)", "centre": "neutral", "energy_released_eV": {"HSE06": 0.72, "DD-r²SCAN": 0.66, "HISS": 0.97, "r²SCAN": 0.39}, "barrier_on_the_curves_eV": {"HSE06": "over 2.5", "DD-r²SCAN": "over 2.5", "HISS": "over 2.5", "r²SCAN": "over 2.5"}, "Marcus's_barrier_eV": {"HSE06": "over 2.5", "DD-r²SCAN": "over 2.5", "HISS": "over 2.5", "r²SCAN": "over 2.5"}, "emitted_light_eV": {"HSE06": 0.71, "DD-r²SCAN": 0.65, "HISS": 0.96, "r²SCAN": 0.38}, "its_width_at_0_K_eV": {"HSE06": 0.04, "DD-r²SCAN": 0.05, "HISS": 0.05, "r²SCAN": 0.04}, "absorbed_light_that_frees_the_carrier_eV": {"HSE06": 0.73, "DD-r²SCAN": 0.67, "HISS": 0.98, "r²SCAN": 0.4}, "doubts_on_the_cross_section": "In HSE06 the capture releases over three times its relaxation energy, where one vibration gives far too little, and other routes usually take over. The coupling along the line is very weak, as it is where symmetry forbids it, so other vibrations, or a band just past the edge, may carry the capture.", "direct_multiphonon_cross_section_at_300_K_cm²": {"HSE06": "under 1e-24", "DD-r²SCAN": "under 1e-24", "HISS": "under 1e-24", "r²SCAN": "under 1e-24"}, "in_HSE06": {"coupling_eV_per_u½Å": 0.0005, "coupling_taken_at": "Zn_i(+1)", "Sommerfeld_factor_at_300_K": 1.0}}, "agreement_between_methods": {"the_level_lies": {"in the gap's upper half": "HSE06, DD-r²SCAN, HISS and r²SCAN"}, "the_lower_barrier_on_the_curves_is": {"neither, within 0.05 eV or both too high": "HSE06, DD-r²SCAN, HISS and r²SCAN"}, "the_electron's_capture_is": {"inverted": "HSE06, DD-r²SCAN, HISS and r²SCAN"}, "the_hole's_capture_is": {"inverted": "HSE06, DD-r²SCAN, HISS and r²SCAN"}, "range_of_λ_among_the_hybrids_as_percent_of_its_mean": 5}, "atoms_in_HSE06": {"orbital_that_takes_the_carrier": "By Löwdin's projections at x = 0.5 and one k-point, which can make like atoms differ, it has 23% on Zn1 (mostly s), 5% on Si16 (mostly p), 5% on Si15 (mostly p) and 5% on Si14 (mostly p), and 13% on the half of the atoms that is furthest from the defect.", "bonds_and_near_distances_that_change_most_Å_from_+1_to_0": ["Si8–Zn1 2.763 → 2.755", "Si10–Zn1 2.763 → 2.757", "Si6–Zn1 2.762 → 2.755", "Si9–Zn1 2.763 → 2.756", "Si5–Zn1 2.761 → 2.755", "Si7–Zn1 2.762 → 2.756"], "columns": "atom | place at x = 0, in Å from the defect's middle | move to x = 1, in Å | moments at x = 0 and 1, in μB", "nearest_atoms": ["Zn1 | 0.00 0.00 0.00 | 0.00 0.00 0.00 | 0.17 0.00", "Si1 | 1.43 -1.43 1.42 | 0.00 0.00 0.00 | 0.03 0.00", "Si2 | -1.43 1.43 1.42 | 0.00 0.00 0.00 | 0.03 0.00", "Si3 | 1.42 1.43 -1.43 | 0.00 0.00 0.00 | 0.03 0.00", "Si4 | -1.43 -1.43 -1.43 | 0.00 0.00 0.00 | 0.03 0.00", "Si5 | 0.00 0.00 2.76 | 0.00 0.00 -0.01 | 0.02 0.00", "Si6 | 2.76 0.00 0.00 | -0.01 0.00 0.00 | 0.02 0.00", "Si7 | 0.00 2.76 0.00 | 0.00 -0.01 0.00 | 0.02 0.00", "Si8 | 0.00 -2.76 0.00 | 0.00 0.01 0.00 | 0.02 0.00", "Si9 | -2.76 0.00 0.00 | 0.01 0.00 0.00 | 0.02 0.00", "Si10 | 0.00 0.00 -2.76 | 0.00 0.00 0.01 | 0.02 0.00", "Si11 | 1.37 4.10 1.37 | -0.01 0.00 -0.01 | 0.01 0.00", "Si12 | 2.73 2.73 2.73 | -0.01 -0.01 -0.01 | 0.00 0.00", "Si13 | 2.73 -2.73 -2.73 | -0.01 0.01 0.01 | 0.00 0.00", "Si14 | -2.79 2.79 2.78 | 0.00 0.00 0.00 | 0.04 0.00", "Si15 | 2.78 2.78 -2.79 | 0.00 0.00 0.00 | 0.04 0.00", "Si16 | -2.79 -2.79 -2.79 | 0.00 0.00 0.00 | 0.04 0.00"]}, "curves_in_HSE06": {"columns": "x | Q in u½Å | the cell's energy in eV above its own minimum, of Zn_i(+1) | of Zn_i(0). Brackets mark a point that the curve leaves out, as one charge's electrons are changing their state there or before it, and a dash one that wasn't obtained.", "points": ["-16.11 | -4.32 | 2.599 | 2.873", "-11.81 | -3.17 | 1.399 | 1.615", "-7.73 | -2.07 | 0.600 | 0.751", "-3.73 | -1.00 | 0.140 | 0.221", "0.00 | 0.00 | 0.000 | 0.010", "0.50 | 0.13 | 0.002 | 0.002", "1.00 | 0.27 | 0.010 | 0.000", "4.76 | 1.28 | 0.228 | 0.140", "8.78 | 2.36 | 0.775 | 0.600", "12.88 | 3.46 | 1.668 | 1.400", "17.18 | 4.61 | 2.969 | 2.600"]}, "host_crystal": {"primitive_cell_Å": ["0.0000 2.7221 -2.7221", "-2.7221 -2.7221 0.0000", "0.0000 2.7221 2.7221"], "supercell_matrix": [[-3, -6, -3], [-3, 0, 3], [-3, 0, -3]], "nearest_image_Å": 16.3, "means_over_directions_in_HSE06": {"optical_permittivity": 11.22, "static_permittivity": 11.2}, "masses_of_one_band_and_valley_in_HSE06": {"electron": {"density_of_states": 0.32, "harmonic_mean": 0.26}, "hole": {"density_of_states": 0.57, "harmonic_mean": 0.22}}}, "run_times": ["HSE06 relaxation and search for lower electronic states in our DFT code, 3 runs (217 atoms): 28 to 34 s each on one H200.", "HSE06 in our DFT code: both charges' relaxations, the points of both curves, and the searches for lower electronic states (217 atoms): 221 s on one H200.", "HSE06 relaxation of the perfect supercell, and band edges in the primitive cell, in our DFT code (216 atoms): 23 s on one H200.", "HSE06 electron–phonon couplings with the band edges in our DFT code (217 atoms): 227 s on one H200.", "DD-r²SCAN in our DFT code: both charges' relaxations, the points of both curves, and the searches for lower electronic states (217 atoms): 364 s on one H100.", "DD-r²SCAN relaxation of the perfect supercell, and band edges in the primitive cell, in our DFT code (216 atoms): 19 s on one H200.", "HISS in our DFT code: both charges' relaxations, the points of both curves, and the searches for lower electronic states (217 atoms): 244 s on one H200.", "HISS relaxation of the perfect supercell, and band edges in the primitive cell, in our DFT code (216 atoms): 29 s on one H100.", "r²SCAN in our DFT code: both charges' relaxations, the points of both curves, and the searches for lower electronic states (217 atoms): 1,748 s on 32 vCPUs (AMD EPYC).", "r²SCAN relaxation of the perfect supercell, and band edges in the primitive cell, in our DFT code (216 atoms): 34 s on 32 vCPUs (AMD EPYC)."]}